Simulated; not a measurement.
{"formula": "CaInF5", "space_group": "C2/c", "property": "point defect", "of": {"defect": "Sn on In's site"}, "method": {"name": "HSE06 supercell at one k-point, with the atoms held where r²SCAN left them after a search in PBEsol, and corrected for its size", "program": "VASP 6.6.1, with our DFT code for the band gap and the permittivities, and pydefect 0.10.1 for the correction"}, "notes": ["Charges from +1 to −1 were calculated, in a supercell of 70 atoms whose images lie 10.4 Å apart. There, at one mean-value k-point, away from Γ, VASP relaxed twelve defect structures with PBEsol, and then, with r²SCAN, the best at each charge that the defect held. A relaxation stops, often at its first step in the second functional, once it is predicted to gain under 4 meV more in the first or 8 meV in the second, and that gain is counted. One that runs out of steps may have up to 50 meV left. The size correction (after Kumagai and Oba) uses a static permittivity of 4.7 to 9.2 by axis.", "Only the nearest neighbours are listed, so longer bonds may be left out.", "The remaining notes are on the crystal's structure and ground state.", "The gap of a halide in r²SCAN is typically 25 to 35% too narrow, by our tests."], "caution": "Some of these results are doubtful; see the notes after them.", "structure": {"cell": {"a": 9.325, "b": 6.735, "c": 7.945, "beta": 115.2}, "sites": [["Ca", "4e", 0, 0.4613, 0.25], ["In", "4a", 0, 0, 0], ["F", "4e", 0, 0.1044, 0.25], ["F", "8f", 0.0122, 0.3052, 0.9661], ["F", "8f", 0.2397, 0.025, 0.6255]], "relaxed_in": "r²SCAN", "starting_structure": "a calculated one, made by putting other elements into a structure from the Materials Project or the Crystallography Open Database and relaxing it with the learned potential PET-OMat"}, "values": {"host_band_gap_eV": 7.37, "stable_charges": [1, -1], "transition_levels": [{"charges": "+1/-1", "above_valence_band_eV": 5.7, "below_conduction_band_eV": 1.67}]}, "ground_state": {"method": "r²SCAN", "program": "our DFT code", "energy_above_hull_meV_per_atom": 32, "magnetic_order": "none"}, "notes_on_the_results": {"notes": ["VASP then ran HSE06 on three of the defect's structures and on the perfect cell, with the atoms held. Those are the states that were stable in r²SCAN or might become so, and the hybrid hasn't tested any other charge. The valence-band top is the perfect cell's highest level, moved by r²SCAN's step from its k-point to the true top, and the gap of 7.4 eV is HSE06's by our DFT code.", "As the Fermi level rises through the gap, the defect's charge goes from +1 to −1. (+1/−1) lies 5.70 eV above the valence-band top and 1.67 eV below the conduction-band bottom. It takes more than one electron at once (negative U), and there the charge 0 lies 0.25 eV higher.", "Counting from the valence-band top, the study from r²SCAN's energies, in the same gap, has (+1/−1) at 5.63 eV.", "At a charge of +1, it has 6 F at 1.96 to 2.01 Å, where In had 6 F at 2.03 to 2.11 Å. At a charge of −1, it has 6 F at 2.18 to 2.65 Å, where In had 6 F at 2.03 to 2.11 Å, and lies 0.5 Å off the site, and one F atom has moved 1.1 Å away from the defect's site.", "At a charge of −1 at least one starting structure didn't settle, or rearranged the whole cell, and is left out.", "HSE06 often makes so wide a gap too narrow, by a few tenths of an eV or, in the widest, by over 2 eV, so levels may lie further from one edge or both than is given, and one just inside the true gap may be missed.", "Another form of this crystal is 1 meV per atom lower, so this one may be unstable to a distortion that this supercell can't hold."], "on_the_method": {"known_error": "Twenty donors' levels were 0.13 eV from measured ones on average, but the eight deeper than 0.1 eV were 0.3 off and the worst 1.2."}}, "run_times": {"this_property": ["Our DFT code, r²SCAN single point (14 atoms, 48 k-points): 11 s on 4 vCPUs (Intel Xeon).", "Our DFT code, HSE06 single point with band energies (14 atoms, 30 k-points, bands at 2 k-points): 34 s on 16 vCPUs (AMD EPYC).", "Our DFT code, r²SCAN single point with band energies (14 atoms, 98 k-points, bands at 4 k-points): 17 s on 4 vCPUs (Intel Xeon).", "Our DFT code, r²SCAN DFPT Γ-point phonons, permittivity and Born charges with their ground state (14 atoms, 48 k-points, further k-points of its own for the field's response): 26 s on 16 vCPUs (AMD EPYC).", "pydefect, finite-size charge corrections, 13 runs: 2 to 4 s each on 4 vCPUs (Intel Xeon), summing to 30 s.", "Its runs, timed or not, include those on the perfect crystal, and the semilocal search for the defect's structures."]}}